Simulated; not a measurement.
{"fragment": "CO", "formula": "CO", "covered_by": "O*, 7 in the cell, or 6.2 a nm²", "face": "Mo(110)", "about": "Part of a network of reactions for the thermal atomic layer deposition of Mo on itself. The slab was cut from the crystal at rev-vdW-DF2's lattice (a = 3.149 Å), and is 6.7 Å thick, with its lowest 50% of atoms held. In rev-vdW-DF2's tests of this slab with Cl, CO and an adatom, a finer k-mesh than the energies' moved an energy of adsorption by up to 0.03 eV (1.5%), a wider cell (where the site was the same) by 0.02 eV (0.8%), and more held layers by 0.02 eV (0.9%), where the percentages are of those energies' mean size. ", "method": "Plane-wave PAW DFT in our DFT code. rev-vdW-DF2 made the structures and vibrations, from starts that learned potentials proposed, and r²SCAN+rVV10, optB88-vdW and RPBE are single points on those structures. optB88-vdW is close kin to rev-vdW-DF2, so their agreement shows little. RPBE has no dispersion, so it binds large fragments too weakly, to the slab and to each other. A star marks what is adsorbed. Energies are electronic, with no zero-point energy unless they say so. PET-MAD ran with D3 dispersion. The slab is Mo64, with its lowest 32 atoms held, in a cell of 1.12 nm² by 22.5 Å, with a dipole correction. Its k-mesh is 2×2 shifted for structures and 3×3 for energies, which are extrapolated from a Gaussian smearing of 0.2 eV. Each energy had a search for lower electronic states. rev-vdW-DF2's also tested for a magnet, and the other methods have spin only where it found one. In a bond or a structure the slab's atoms are marked (s) and the layer's (l), and z is from the slab's highest atom under the layer alone. Atoms count as bonded within 1.22 times the sum of their covalent radii plus 0.1 Å, and hollows of different stacking aren't told apart. Wavenumbers are with the slab held still, so by the reduced mass the stretch of a bond to one of its atoms is too low, by up to about half where that atom is much the lighter. The layer is held still too, so the stretch of a heavy atom's bond to one of its light atoms can be several times too low. The layer's copies are spectators, and whatever the equation names is added to them. Every structure has that same count, which stay whole on the slab but are arranged anew, and its energy is taken against the layer alone, as its own search arranged it, which needn't be the lowest way. What is added can squeeze the spectators into the rest of a small cell, which can cost more than on a wide face at this coverage. Only a metal atom that is added, bare or in a complex, may bond to spectators, and not if one of its ligands is their like. Any other bond to one counts as another species, and so as another step. Whether such a layer would form, or last at a process's temperature, isn't tested here.", "the_layer_alone_in_rev-vdW-DF2": {"copies_by_their_bonds": {"O to 3 Mo": 7}}, "known_errors": ["Against 9 binding energies of H, O and small molecules on Ru, Rh and Ir, derived from measurements, the mean absolute error was 0.33 eV (29% of the mean size) in rev-vdW-DF2, 0.49 (43%) in r²SCAN+rVV10, 0.33 (29%) in optB88-vdW and 0.29 (25%) in RPBE. In rev-vdW-DF2, all of them were too strong. RPBE's error is mostly that of NH₃ and two alkanes, which it binds too weakly or not at all. In rev-vdW-DF2, 7 differences between them of over 0.2 eV (0.61 on average) were 25% off, and 100% had the right sign. So rev-vdW-DF2 missed our pass mark (0.2 eV and 25%, with differences under 50% off and 85% right in sign). Trends between faces are barely tested. No measured case had a halogen, a precursor or a large ligand, or was on Mo or a compound.", "That check is of clean faces. Among spectators only two values were checked, water's binding among O on Ru and CO's barrier to burning among O on Rh (with 0.44 of a layer, against the measured 0.5), and the mean absolute error was 0.18 eV (20% of the mean size) in rev-vdW-DF2, 0.33 (37%) in r²SCAN+rVV10, 0.18 (21%) in optB88-vdW and 0.27 (30%) in RPBE. These are too few for a pass.", "A lower arrangement may exist. A fragment that is no step's reactant has seldom had such a start.", "Of 161 random states and tops on covered faces, a search twice as long from another seed found one lower by over 0.1 eV for 29 (18%), by 1.12 eV at most, and only a higher one for 25. It found one for 1 of the 2 that had none.", "In 14 random cases with no spin in the narrower cells, VASP's r²SCAN+rVV10 gave the saddles' heights over their two ends within 0.008 eV of this program's on average (1.0% of their mean size), and 0.04 eV at worst."], "search": "The learned potential PET-MAD relaxed 56 starts, and then 32 changes to the lowest. Another learned potential relaxed the lowest again. DFT relaxed 5 of the proposed structures.", "reaction": "CO(g) → CO*", "its_energy_eV": {"covered": {"rev-vdW-DF2": -1.69, "r²SCAN+rVV10": -1.84, "optB88-vdW": -1.63, "RPBE": -1.22, "range": "0.62 eV, 39% of their mean size (0.21 eV without RPBE)", "signs": "agree"}, "clean": {"rev-vdW-DF2": -1.97, "r²SCAN+rVV10": -2.17, "optB88-vdW": -1.91, "RPBE": -1.45}}, "rise_from_the_clean_face_eV": {"rev-vdW-DF2": 0.29, "r²SCAN+rVV10": 0.32, "optB88-vdW": 0.28, "RPBE": 0.23, "range": "0.09 eV, 32% of their mean size (0.04 eV without RPBE)", "signs": "agree"}, "in_rev-vdW-DF2": {"bonded": "C to 3 Mo", "bonded_on_the_clean_face": "C to 2 Mo; O to 1 Mo", "bonds_to_the_slab_Å": {"C1–Mo(s)": [2.02, 2.58, 2.6]}, "own_bonds_Å": {"C1–O2": 1.17}, "bader_charge_e": -0.5, "bader_charges_e": {"C1": 0.57, "O2": -1.07}, "work_function_eV": {"the_layer_alone": 5.21, "with_it": 5.42}, "wavenumbers_cm-1": "78 92 349 391 399 1836", "to_the_nearest_spectators_Å": ["C1–O(l) 3.03", "C1–O(l) 3.23", "C1–O(l) 3.55"], "structure_Å": "C1 0.00 0.00 1.73; O2 0.40 -0.25 2.80; Mo(s) -0.09 -1.88 -0.03; Mo(s) -0.92 0.61 0.04; Mo(s) 1.79 0.66 -0.04; O(l) -2.45 1.67 1.12; O(l) 2.13 2.34 1.10; O(l) -0.40 -3.48 1.13"}, "run_times": ["a search for a fragment's layers with the learned potential PET-MAD (89 atoms): 1,288 s on 16 vCPUs (AMD EPYC).", "anneals by molecular dynamics, and relaxations with a learned potential, and not DFT (71 atoms): 128 s on one shared H100.", "relaxations with a learned potential, and not DFT, 2 runs (71 to 73 atoms): 1 to 2 s each on one shared H100.", "rev-vdW-DF2 relaxation of a slab in our DFT code, 9 runs (71 to 73 atoms): 40 to 178 s each on 16 vCPUs (AMD EPYC).", "rev-vdW-DF2 single point on a slab in our DFT code, with a search for lower electronic states, 3 runs (71 to 73 atoms): 17 to 272 s each on 16 vCPUs (AMD EPYC).", "a search for a fragment's poses with the learned potential PET-MAD (66 atoms): 71 s on 16 vCPUs (AMD EPYC).", "a search for a fragment's poses among spectators with the learned potential PET-MAD (73 atoms): 123 s on 16 vCPUs (AMD EPYC).", "r²SCAN+rVV10 single point on a slab in our DFT code, with a search for lower electronic states, 2 runs (71 to 73 atoms): 104 to 164 s each on 16 vCPUs (AMD EPYC).", "optB88-vdW single point on a slab in our DFT code, with a search for lower electronic states, 2 runs (71 to 73 atoms): 44 to 49 s each on 16 vCPUs (AMD EPYC).", "RPBE single point on a slab in our DFT code, with a search for lower electronic states, 2 runs (71 to 73 atoms): 34 to 41 s each on 16 vCPUs (AMD EPYC).", "rev-vdW-DF2 force constants of an adsorbate by finite differences in our DFT code (73 atoms): 164 s on 16 vCPUs (AMD EPYC)."]}